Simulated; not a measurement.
{"material": "amorphous C₅₂Si₃₆H₁₂ at 2.365 g/cm³", "nominal_atomic_percent": {"C": 52.0, "H": 12.0, "Si": 36.0}, "how_its_cells_were_made": "Learned potentials (NEPs) cooled 6 melts of about 110 atoms (starting temperature 3500 to 3800 K) at 7.6 to 33 K/ps, at the stated density. Of several coolings of each, the amorphous one of lowest energy was annealed by the learned potential PET-MAD. The amorphous ones were 1 from NEP89 and 5 from the NEP fitted to PBEsol. VASP, in r²SCAN+rVV10 without spin, then relaxed each glass's atoms at 0 K. Springs hindered gas molecules from forming while it was hot. The density is an input. So fast a quench leaves far more dangling bonds than a real film has, and the composition may really crystallise or unmix.", "cell": "Number 5 of 6. One cell's values scatter about the glass's.", "atoms_in_the_cell": {"C": 58, "H": 14, "Si": 40}, "structure": {"method": "A learned potential's quench, last relaxed in r²SCAN+rVV10 by our DFT code.", "cubic_cell_side_angstrom": 10.88, "positions_angstrom": {"C": [[4.26, 3.32, 3.3], [4.49, 9.69, 10.74], [8.33, 2.77, 4.27], [4.41, 3.77, 8.86], [4.29, 8.65, 6.74], [1.31, 3.7, 8.74], [5.17, 8.52, 5.69], [8.11, 6.08, 6.16], [2.55, 10.54, 1.94], [8.02, 3.82, 5.22], [5.98, 9.28, 10.45], [7.39, 10.0, 7.68], [9.72, 7.97, 7.77], [2.54, 1.18, 9.92], [10.31, 6.36, 9.81], [0.45, 10.39, 0.06], [9.01, 0.74, 1.54], [6.87, 4.02, 0.69], [4.82, 3.04, 5.74], [10.2, 2.98, 10.47], [7.4, 7.43, 5.92], [3.1, 4.22, 0.21], [8.14, 5.16, 4.99], [4.28, 6.94, 9.46], [8.12, 1.4, 6.75], [10.54, 7.25, 8.64], [4.89, 0.98, 4.43], [1.02, 1.97, 2.04], [8.54, 0.4, 9.81], [5.98, 7.29, 5.96], [5.72, 1.04, 8.83], [2.11, 9.15, 8.64], [7.46, 10.22, 4.15], [2.33, 6.62, 7.09], [6.08, 5.18, 0.28], [10.76, 6.27, 1.85], [10.53, 8.48, 6.68], [10.18, 0.67, 4.32], [7.43, 7.07, 8.84], [10.32, 4.9, 2.07], [10.84, 0.59, 8.08], [2.07, 7.78, 0.55], [5.45, 6.12, 6.78], [5.22, 1.59, 5.61], [9.13, 3.18, 3.23], [1.76, 4.72, 0.72], [7.02, 2.9, 10.84], [8.79, 8.54, 0.58], [9.83, 3.68, 7.71], [9.31, 4.6, 2.96], [0.17, 8.81, 2.76], [6.79, 6.33, 0.21], [8.62, 5.7, 3.74], [9.99, 8.88, 5.5], [8.65, 7.09, 3.48], [4.37, 3.79, 4.69], [4.14, 1.77, 3.28], [6.86, 3.87, 7.96]], "H": [[0.79, 6.59, 4.53], [6.44, 1.11, 2.34], [6.42, 8.02, 2.01], [4.56, 1.43, 2.32], [2.08, 5.94, 6.28], [10.5, 3.98, 6.89], [7.51, 4.22, 1.55], [9.16, 6.26, 6.43], [1.59, 4.1, 7.76], [10.8, 1.3, 4.98], [4.2, 4.85, 4.87], [0.43, 0.63, 7.08], [3.2, 9.58, 4.45], [5.22, 3.6, 2.81]], "Si": [[4.1, 0.26, 9.42], [10.49, 4.53, 9.27], [6.88, 10.56, 9.4], [4.41, 5.16, 10.17], [8.32, 8.5, 4.7], [3.23, 4.65, 1.99], [5.98, 7.52, 9.87], [7.09, 5.67, 7.7], [0.89, 6.35, 0.32], [8.52, 6.94, 10.41], [2.82, 3.09, 9.61], [6.38, 0.71, 7.04], [4.0, 6.97, 7.58], [9.51, 10.31, 0.23], [7.47, 0.05, 2.35], [7.91, 8.3, 7.59], [9.64, 7.74, 2.1], [8.42, 0.95, 4.93], [2.37, 1.05, 3.2], [1.25, 9.31, 1.35], [2.23, 10.5, 5.16], [3.19, 8.35, 10.06], [1.17, 7.84, 7.67], [1.02, 7.13, 3.16], [10.14, 1.6, 2.71], [1.17, 10.65, 9.27], [5.49, 9.99, 4.22], [8.94, 0.29, 7.99], [3.24, 10.02, 7.38], [0.42, 3.54, 1.13], [8.22, 3.22, 6.96], [8.64, 1.92, 0.05], [4.14, 9.57, 1.87], [10.86, 2.38, 8.68], [7.03, 9.04, 1.11], [1.69, 0.81, 0.71], [0.13, 9.84, 4.33], [6.03, 2.83, 9.27], [3.15, 7.2, 2.09], [5.18, 4.16, 7.18]]}}, "density": {"method": "It's an input.", "g_per_cm3": 2.36}, "pressure": {"method": "The static pressure at that density, in r²SCAN+rVV10 by our DFT code.", "known_error": "It was within 1.5 GPa of VASP's in 19 films. It depends on the quench, and isn't a prediction of a deposited film's stress.", "gpa": -2.1}, "thermal_conductivity": {"method": "Calculated by the harmonic theory of Allen and Feldman, in r²SCAN+rVV10 without spin, by our plane-wave PAW DFT code. That relaxed the cell's atoms again at its volume, to 0.003 eV/Å, and found its force constants by perturbation theory, at 500 eV and the k-point (¼, ¼, ¼). They were interpolated to 4×4×4 wavevectors, with the long-ranged forces of the Born charges. A mode's diffusivity sums its couplings to the others by the heat flux, and we gave that sum's delta function a Gaussian's standard deviation of 1.8 meV, which is four spacings of the lower half of the modes. The modes have Bose–Einstein statistics, and the structure is frozen at every temperature. Anharmonicity, the long free paths of sound waves, any electrons' heat and a film's interfaces are left out.", "known_error": "It failed its check, and can read far too low. For 17 films of silicon nitride, silicon and carbon at room temperature, it gave a median 0.7 of the measured value, and 0.4 to 1.0 for eight in ten. It told them apart no better than one constant does. Hydrogenated silicon came out at a third of the measured value, and a bulk diamond-like carbon at under a tenth. Three carbon films read 0.8 to 1.5 at room temperature, and 0.4 to 0.9 at 100 K.", "cautions": ["Some of these results are doubtful; see the notes after them."], "at_300_k_w_per_m_k": 1.02, "along_x_y_and_z_at_300_k_w_per_m_k": [1.01, 1.15, 0.887], "by_temperature_w_per_m_k": {"100 K": 0.418, "150 K": 0.649, "200 K": 0.816, "250 K": 0.934, "300 K": 1.02, "400 K": 1.12, "500 K": 1.18, "600 K": 1.21}, "notes_on_the_results": {"cautions": ["In this cell, halving or doubling the Gaussian changes the value at 300 K by 10%.", "In this cell, halving or doubling the Gaussian changes the value at 100 K by 23%."]}}, "dielectric_response": {"method": "Perturbation theory in r²SCAN+rVV10 by our DFT code, on a shifted 2×2×2 mesh, with the ions' part from the harmonic modes at Γ. One soft mode can dominate that part in a cell.", "known_error": "These weren't checked against measurements, and defect levels in a quenched cell's gap can inflate them. In 16 cells the electronic constant was a median 7% above that of a method in VASP, and the static one 11%.", "electronic_dielectric_constant": 7.25, "static_dielectric_constant": 9.94, "mean_born_charges_e": {"C": -1.6, "H": -0.15, "Si": 2.38}}, "run_times": ["r²SCAN+rVV10 relaxation, perturbation theory with a field and Allen–Feldman sums in our DFT code (112 atoms): 732 s on 16 vCPUs (Intel Xeon)."]}